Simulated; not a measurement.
{"formula": "HfFeP", "space_group": "Pnma", "property": "surface energy and work function", "of": {"face": "(1 0 1)", "termination": "HfP, with Hf at 0.31 Å beneath it as cut"}, "method": {"name": "r²SCAN on a slab", "program": "dft", "known_error": "In our r²SCAN tests on four faces of Fe and Ni, work functions were 0.25 to 1.0 eV too low, and Fe's mean surface energy matched measurement; other magnets' are untested."}, "notes": ["The slab was started in the crystal's magnetic order, and no other was tried at the face.", "The surface stress is rough: in our test on one face of a metal, it went from 0.8 to 1.9 N/m with the mesh and the thickness.", "The moments are sizes, for each element's outermost atoms, however deep those lie. Each is within a sphere whose radius is about 0.4 of its atom's shortest bond, so a change in that bond at the face changes the value by that alone.", "The cut breaks 17.2 Hf–Fe (2.88 to 3.09 Å), 17.2 Hf–Hf (3.17 to 3.37 Å), 17.2 Hf–P (2.63 to 2.69 Å) and 5.7 Fe–P (2.47 Å) bonds per nm², for the two new faces together.", "The slab is bare and stoichiometric. A learned potential (PET-OMat) chose its cut and starting positions, from which r²SCAN relaxed it. A reconstruction may have been missed, and no other thickness was tried.", "The values leave out spin–orbit coupling.", "The remaining notes are on the crystal's structure and ground state.", "r²SCAN puts the magnetic metals Cr, Fe and Co too low in energy beside many of their compounds, so one that has been made can seem unstable, most of all where that element is among its competing phases.", "r²SCAN can give a metal moments that are too large, or that the real one lacks, and can choose the wrong order."], "structure": {"cell": {"a": 6.339, "b": 3.553, "c": 7.484}, "sites": [["Hf", "4c", 0.032, 0.25, 0.1732], ["Fe", "4c", 0.1334, 0.25, 0.5642], ["P", "4c", 0.2677, 0.25, 0.8746]], "relaxed_in": "r²SCAN", "starting_structure": "a calculated one from the Materials Project", "slab": {"atoms": 36, "thickness_A": 14.5, "surface_cell": {"a": 3.55, "b": 9.81, "gamma": 90.0}}}, "values": {"surface_energy_J_per_m2": 2.2, "work_function_eV": 3.57, "tensile_surface_stress_averaged_over_directions_N_per_m": 2.1, "outer_atoms_move_out_from_slab_middle_A": {"Hf": -0.15, "P": 0.11}, "moment_within_spheres_of_topmost_atoms_μB": {"Fe": 2.38}, "their_moment_within_spheres_in_the_crystal_μB": {"Fe": 2.13}}, "ground_state": {"method": "r²SCAN", "program": "dft", "energy_above_hull_meV_per_atom": 19, "magnetic_order": "antiferromagnetic"}, "notes_on_the_results": {"notes": ["The remaining notes are on the crystal's structure and ground state.", "The crystal lies 19 meV per atom above another structure of this formula, one built by analogy with a form of HfRuP, in space group P-62m."]}, "run_times": {"this_property": ["The learned potential PET-OMat, first guess at the structure, which DFT may not use (12 atoms): 9 s on 4 vCPUs (AMD EPYC).", "The learned potential PET-OMat, screening and relaxations of candidate slabs, 4 runs (at most 96 atoms): from 54 s (1 face) to 3.5 min (13 faces) on 16 vCPUs (AMD EPYC), summing to 6.4 min.", "r²SCAN relaxation in a fixed cell, 4 runs (spin-polarised, cell with vacuum): from 79 s (24 atoms, 66 k-points, 6 steps) to 6.5 min (48 atoms, 33 k-points, 6 steps) on 16 vCPUs (AMD EPYC), summing to 13 min.", "r²SCAN single point, 8 runs (spin-polarised): from 64 s (12 atoms, 1,296 k-points) to 7.2 min (48 atoms, 64 k-points, cell with vacuum) on 16 vCPUs (AMD EPYC), summing to 21 min.", "Together these used 11 vCPU-hours.", "These runs were for 4 cuts of its faces together."]}}